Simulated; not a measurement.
{"fragment": "Ta(CO)3", "formula": "TaC3O3", "face": "Al₃Ta(110)", "about": "Part of a network of reactions for the thermal atomic layer deposition of Al3Ta on itself. The slab was cut from the crystal at rev-vdW-DF2's lattice (a = 3.846, c = 8.550 Å), and is 8.1 Å thick, with its lowest 57% of atoms held and Al outermost. In rev-vdW-DF2 it had the lowest surface energy of 23 endings of 9 low-index faces that aren't polar, each in its smallest cell, at chemical potentials midway between those of the film's equilibria with its two neighbouring solids. In rev-vdW-DF2's tests of this slab with Cl, CO and an adatom, a finer k-mesh than the energies' moved an energy of adsorption by up to 0.01 eV (0.7%), a wider cell (where the site was the same) by 0.01 eV (0.6%), and more held layers by 0.04 eV (2.3%), where the percentages are of those energies' mean size.", "method": "Plane-wave PAW DFT. rev-vdW-DF2 made the structures and vibrations, from starts that learned potentials proposed, and r²SCAN+rVV10, optB88-vdW and RPBE are single points on those structures. optB88-vdW is close kin to rev-vdW-DF2, so their agreement shows little, and RPBE has no dispersion, so it binds large fragments too weakly. A star marks what is adsorbed. Each fragment is alone in its cell on a clean face, where a film that grows is crowded and rough. Energies are electronic, with no zero-point energy unless they say so. The slab is Al66Ta18, with its lowest 48 atoms held, in a cell of 1.40 nm² by 25 Å, with a dipole correction. Its k-mesh is 2×2 shifted for structures and 3×3 for energies, which are extrapolated from a Gaussian smearing of 0.2 eV. Each energy had a search for lower electronic states. rev-vdW-DF2's also tested for a magnet, and the other methods have spin only where it found one. Free molecules and solids were relaxed in rev-vdW-DF2 too, in cells and meshes of their own, and each method has one cutoff for them and the slab. Atoms count as bonded within 1.22 times the sum of their covalent radii plus 0.1 Å, and hollows of different stacking aren't told apart. Wavenumbers are with the slab held still, so by the reduced mass the stretch of a bond to one of its atoms is too low, by up to about half where that atom is much the lighter.", "search": "The learned potential PET-MAD relaxed 112 starts, which were made by docking it at random sites. It then tried 96 changes to the lowest. Another learned potential relaxed 144 more starts. DFT relaxed 5 of the proposed structures.", "known_errors": ["Against 9 binding energies of H, O and small molecules on Ru, Rh and Ir, derived from measurements, the mean absolute error was 0.33 eV (29% of the mean size) in rev-vdW-DF2, 0.49 (43%) in r²SCAN+rVV10, 0.33 (29%) in optB88-vdW and 0.29 (25%) in RPBE. In rev-vdW-DF2, all of them were too strong. RPBE's error is mostly that of NH₃ and two alkanes, which it binds too weakly or not at all. In rev-vdW-DF2, 7 differences between them of over 0.2 eV (0.61 on average) were 25% off, and 100% had the right sign. So rev-vdW-DF2 missed our pass mark (0.2 eV and 25%, with differences under 50% off and 85% right in sign). Trends between faces are barely tested. No measured case had a halogen, a precursor or a large ligand, or was on Mo or a compound.", "In all 26 whole reactions that were checked against tabulated enthalpies (of metal halides, carbonyls and RuO₄), all four methods put the way from the gaseous precursor to the film too far uphill, by a mean 1.6 to 1.9 eV a molecule (47% to 57% of the mean size). Their spread doesn't show this error, and how it's shared among the steps is unknown.", "A random 75 early fragments were searched again, about three times as hard and from another seed. In rev-vdW-DF2 that found a state over 0.1 eV lower (3% of a mean formation energy) in 6 of them, by at most 0.8 eV. The larger ones among them had had about 50 to 65 starts on PET-MAD, where later ones have 112."], "first_starts_that_became_something_else_on_PET-MAD": {"TaC(CO)2* + O*": 15, "TaC2(CO)* + 2 O*": 3, "TaOC(CO)2*": 3, "Ta(OCCO)(CO)*": 2, "others": 1}, "formation_energy_eV": {"reaction": "Ta(solid) + 3 CH4(g) + 3 H2O(g) → Ta(CO)3* + 9 H2(g)", "rev-vdW-DF2": 4.5, "r²SCAN+rVV10": 5.3, "optB88-vdW": 4.16, "RPBE": 5.22, "range": "1.14 eV, 24% of their mean size (1.14 eV without RPBE)", "signs": "agree"}, "in_rev-vdW-DF2": {"bonded": "Ta to 5 Al", "bonds_to_the_slab_Å": {"Ta1–Al(s)": [2.63, 2.79, 2.79, 2.8, 2.8]}, "own_bonds_Å": {"Ta1–C2": 2.07, "C2–O3": 1.17, "Ta1–C4": 2.07, "C4–O5": 1.17, "Ta1–C6": 2.07, "C6–O7": 1.17}, "bader_charge_e": -0.8, "bader_charges_e": {"Ta1": 0.65, "C2": 0.62, "O3": -1.13, "C4": 0.65, "O5": -1.12, "C6": 0.65, "O7": -1.13}, "work_function_eV": {"clean": 4.01, "with_it": 5.0}, "largest_move_of_a_slab_atom_Å": 0.27, "wavenumbers_cm-1": "19 41 45 65 81 84 90 119 123 382 402 410 418 437 445 448 484 497 1880 1882 1924", "poses_and_their_eV_above_it_on_the_structures_mesh": [["Ta to 5 Al", 0.0], ["Ta to 5 Al and 1 Ta; C to 1 Al; O to 1 Al", 0.04], ["Ta to 5 Al and 1 Ta", 0.14]], "structure_Å": "Ta1 0.00 0.00 1.31; C2 0.08 1.64 2.57; O3 0.12 2.52 3.34; C4 1.50 -0.67 2.57; O5 2.34 -1.02 3.29; C6 -1.60 -0.51 2.52; O7 -2.50 -0.77 3.21; Al(s) 0.01 0.00 -1.31; Al(s) -1.34 -2.14 0.11; Al(s) 1.34 2.11 0.08; Al(s) 1.35 -2.13 0.10; Al(s) -1.34 2.12 0.09"}, "run_times": ["a search for a fragment's poses with the learned potential PET-MAD (91 atoms): 779 s on 16 vCPUs (AMD EPYC).", "relaxations with a learned potential, and not DFT (91 atoms): 26 s on one shared H100.", "rev-vdW-DF2 relaxation of a slab, 6 runs (84 to 91 atoms): 35 to 477 s each on 16 vCPUs (AMD EPYC, Intel Xeon).", "rev-vdW-DF2 single point on a slab, with a search for lower electronic states, 4 runs (84 to 91 atoms): 18 to 318 s each on 16 vCPUs (AMD EPYC, Intel Xeon).", "r²SCAN+rVV10 single point on a slab, with a search for lower electronic states, 2 runs (84 to 91 atoms): 126 to 294 s each on 16 vCPUs (AMD EPYC, Intel Xeon).", "optB88-vdW single point on a slab, with a search for lower electronic states, 2 runs (84 to 91 atoms): 29 to 47 s each on 16 vCPUs (AMD EPYC).", "RPBE single point on a slab, with a search for lower electronic states, 2 runs (84 to 91 atoms): 28 to 139 s each on 16 vCPUs (AMD EPYC, Intel Xeon).", "rev-vdW-DF2 force constants of an adsorbate by finite differences in the DFT code, 2 runs (91 atoms): 276 to 538 s each on 16 vCPUs (AMD EPYC, Intel Xeon)."]}